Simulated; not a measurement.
{"material": "amorphous Zr₄₉Hf₂₈Ta₂₃ oxide", "nominal_atomic_percent": {"Hf": 8.99, "O": 67.9, "Ta": 7.38, "Zr": 15.73}, "how_its_cells_were_made": "The learned potential PET-MAD-S 1.6 cooled 6 melts of about 100 atoms (starting temperature 4000 to 4400 K) at 87 to 98 K/ps, with its pressure corrected to DFT's, to 45% of their starting temperature, and then to 300 K in a few ps. VASP, in r²SCAN+rVV10 without spin, then relaxed each glass's atoms and volume at 0 K. Springs kept the hot anions from pairing. So fast a quench leaves more disorder than a real glass has, and the composition may really crystallise or unmix.", "cell": "Number 6 of 6. One cell's values scatter about the glass's.", "atoms_in_the_cell": {"Hf": 9, "O": 65, "Ta": 6, "Zr": 16}, "structure": {"method": "A learned potential's quench, last relaxed in r²SCAN+rVV10 by our DFT code.", "cubic_cell_side_angstrom": 10.525, "positions_angstrom": {"Hf": [[1.17, 2.82, 1.61], [4.14, 7.03, 7.01], [6.23, 5.53, 4.48], [8.78, 10.41, 7.1], [4.83, 3.29, 1.62], [5.96, 10.06, 4.92], [0.7, 10.39, 4.25], [8.47, 1.84, 3.83], [3.27, 8.48, 9.89]], "O": [[4.46, 0.75, 5.75], [2.34, 8.05, 7.95], [9.87, 0.73, 2.87], [2.49, 9.54, 3.48], [2.09, 6.07, 6.14], [1.9, 0.89, 5.7], [7.11, 9.3, 0.48], [3.82, 5.5, 8.33], [3.03, 3.08, 8.87], [6.85, 6.38, 0.72], [9.02, 3.42, 8.9], [8.11, 7.96, 2.15], [4.57, 10.19, 10.42], [7.97, 2.03, 7.14], [10.16, 8.89, 3.36], [8.73, 3.23, 2.3], [9.69, 9.38, 0.52], [0.56, 3.14, 7.12], [5.14, 7.5, 9.98], [4.21, 8.68, 5.53], [4.06, 3.24, 6.21], [0.5, 4.3, 2.86], [9.36, 5.8, 0.78], [7.48, 0.88, 2.18], [4.33, 1.8, 2.97], [6.14, 4.28, 2.78], [9.32, 3.33, 4.94], [5.42, 2.12, 0.11], [8.11, 5.77, 3.45], [4.51, 8.97, 8.02], [10.02, 7.22, 8.88], [3.78, 8.32, 1.56], [7.91, 5.89, 9.14], [7.19, 7.09, 5.41], [7.75, 8.44, 8.73], [5.99, 6.55, 7.69], [2.92, 3.94, 1.64], [7.75, 9.56, 4.02], [2.01, 9.68, 0.48], [7.85, 0.51, 9.1], [1.31, 8.93, 5.82], [10.41, 6.49, 4.89], [1.27, 5.36, 8.43], [9.57, 0.63, 5.41], [7.11, 3.99, 0.25], [2.34, 6.42, 3.25], [6.82, 9.83, 6.78], [6.71, 1.46, 4.82], [1.76, 1.45, 3.13], [2.29, 6.87, 10.49], [2.61, 0.28, 8.64], [5.13, 9.63, 3.07], [9.27, 8.33, 6.38], [0.11, 1.66, 0.35], [6.13, 3.84, 8.38], [4.69, 4.85, 0.2], [4.48, 6.13, 5.25], [5.48, 6.97, 3.1], [2.03, 3.78, 4.98], [5.44, 1.27, 8.3], [9.37, 5.37, 7.07], [0.85, 4.17, 0.1], [10.42, 10.18, 8.15], [2.89, 1.62, 0.66], [6.78, 4.11, 5.76]], "Ta": [[5.98, 5.52, 9.46], [9.31, 3.47, 6.78], [1.21, 5.34, 4.18], [7.99, 4.82, 1.78], [8.57, 9.91, 2.13], [3.84, 1.51, 9.52]], "Zr": [[3.71, 7.8, 3.69], [8.81, 7.63, 4.17], [2.39, 4.18, 7.1], [5.9, 2.46, 6.5], [7.97, 6.98, 7.33], [10.03, 5.1, 9.4], [8.58, 7.66, 10.48], [0.5, 0.01, 10.0], [6.2, 9.75, 9.0], [7.24, 2.43, 9.38], [0.63, 7.34, 7.02], [3.15, 2.04, 4.65], [2.67, 5.04, 10.18], [5.81, 8.03, 1.43], [2.88, 9.92, 6.74], [3.44, 10.47, 1.95]]}}, "density": {"method": "The volume that VASP's r²SCAN+rVV10 gave after the learned potential's quench.", "known_error": "It was 4% from the measured density (root mean square) in 45 oxide glasses and dense films.", "g_per_cm3": 7.39}, "thermal_conductivity": {"method": "Calculated by the harmonic theory of Allen and Feldman, in r²SCAN+rVV10 without spin, by our plane-wave PAW DFT code. That relaxed the cell's atoms again at its volume, to 0.003 eV/Å, and found its force constants by perturbation theory, at 500 eV and Γ. They were interpolated to 4×4×4 wavevectors, with the long-ranged forces of the Born charges. A mode's diffusivity sums its couplings to the others by the heat flux, and we gave that sum's delta function a Gaussian's standard deviation of 1.2 meV, which is four spacings of the lower half of the modes. The modes have Bose–Einstein statistics, and the structure is frozen at every temperature. Anharmonicity, the long free paths of sound waves, any electrons' heat and a film's interfaces are left out.", "known_error": "It usually reads low, and it failed its check on films. For about 55 bulk oxide glasses at room temperature, it gave a median 0.8 of the measured value, and 0.65 to 1.1 for eight in ten. About a quarter of those were measured as diffusivities, which we multiplied by our own heat capacities. For 19 oxide and nitride films the median was 0.8 too, but that range was 0.5 to 1.6, and it predicted the changes between one laboratory's films no better than assuming none. In–Zn and In–Ga–Zn oxides read 0.45 to 0.75, and no oxide of Hf or Zr could be checked. Other temperatures are nearly unchecked, and the cold values can be much lower still, as Si₃N₄'s was at 100 K.", "at_300_k_w_per_m_k": 0.871, "along_x_y_and_z_at_300_k_w_per_m_k": [0.831, 0.905, 0.876], "by_temperature_w_per_m_k": {"100 K": 0.403, "150 K": 0.576, "200 K": 0.707, "250 K": 0.802, "300 K": 0.871, "400 K": 0.957, "500 K": 1.01, "600 K": 1.03}}, "dielectric_response": {"method": "Perturbation theory in r²SCAN+rVV10 by our DFT code, on a shifted 2×2×2 mesh, with the ions' part from the harmonic modes at Γ. One soft mode can dominate that part in a cell.", "known_error": "These weren't themselves checked against measurements. In 356 oxide cells both constants were a median 2% above those of a method in VASP, whose static constant erred by about 25% against measured oxides. That one was 1.6 to 1.8 times too high for five of nine films with much La or Zr, and only 0.4 to 0.6 of the four highest measured constants, those of Nb₂O₅, SrTa₂O₆, LaLuO₃ and a bismuth borate.", "electronic_dielectric_constant": 4.7, "static_dielectric_constant": 22.9, "mean_born_charges_e": {"Hf": 5.28, "O": -2.53, "Ta": 5.83, "Zr": 5.12}}, "run_times": ["r²SCAN+rVV10 relaxation, perturbation theory with a field and Allen–Feldman sums in our DFT code (96 atoms): 514 s on 16 vCPUs (AMD EPYC)."]}